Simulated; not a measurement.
{"film": "Co", "face": "Co(0001)", "precursor": "CoCl2", "co_reactants": ["B2H6"], "about": "A calculated cycle of thermal atomic layer deposition (ALD), in growth on one face of the film itself, so it says nothing of nucleation on another material. Its values are calculated, and use a measurement only where they say so. The precursor and the process may never have been tried, and volatility wasn't calculated. * marks an adsorbed species, (g) a gas and (s) a solid. Formulas show which atoms are joined, and no multiple bonds.", "caveat": "In rev-vdW-DF2's tests of this slab with Cl, CO and an adatom, a finer k-mesh than the energies' moved an energy of adsorption by up to 0.02 eV (1.2%), a wider cell (where the site was the same) by 0.01 eV (0.7%), and more held layers by 0.02 eV (0.9%), where the percentages are of those energies' mean size. r²SCAN+rVV10 makes the clean slab a stronger magnet than rev-vdW-DF2 does (1.80 μB an atom against 1.67), and can stand apart on it: counted from CH₄ and H₂, it puts a C atom 0.67 eV higher, against at most 0.13 on the pure metals without spin.", "series": ["Thermal ALD on Co(0001) with B2H6, in which the metal's precursor changes", "Thermal ALD on Co(0001) from CoCl2, in which the co-reactant changes", "Thermal ALD from CoCl2 and B2H6, in which the film or its face changes"], "conditions": "CoCl2 at 10 Pa for 2 s, then B2H6 at 100 Pa for 10 s, each followed by 5 s in vacuum. Single CoCl2 units are in equilibrium with larger molecules, which are taken to land as such units with no barrier. Single BH3 units are in equilibrium with larger molecules, which are taken to land as such units with no barrier.", "method": {"slab": "The slab was cut from the crystal at rev-vdW-DF2's lattice (a = 2.478, c = 4.003 Å), and is 6.0 Å thick, with its lowest 50% of atoms held. It's a magnet in rev-vdW-DF2, with up to 1.7 μB on an atom, and the learned potentials that proposed its structures take no spin.", "dft": "Plane-wave PAW DFT in our DFT code. Each adsorbed fragment and each step was calculated alone on a slab about 11 to 14 Å wide. Learned potentials proposed poses and paths, and rev-vdW-DF2 gave the structures and the adsorbates' harmonic vibrations. r²SCAN+rVV10, optB88-vdW and RPBE are single points on those. optB88-vdW is close kin to rev-vdW-DF2, so their agreement shows little. RPBE has no dispersion, and can leave a molecule unbound on those structures, which acts as a false barrier to its landing, so its kinetics means little for bulky precursors.", "network": "The steps were listed by rule: the loss of each ligand, the scissions of small fragments, chosen transfers of H and of ligands, and the ways to volatile products. A step outside that list may be faster. A metal complex or silane that any of our cycles doses is taken only in the pose in which it lands, even where a step makes it on the face. Some have a form that is lower by 0.2 to about 2 eV, so such a step can be far too slow.", "rates": "Harmonic transition-state theory, on the adsorbates' own modes less a saddle's lowest, with those under 50 cm⁻¹ raised to that, and ideal gases with their full entropy. There's no tunnelling, and equivalent paths count once. Diffusion and a molecule's landing in its adsorbed state are assumed to have no barrier. An atom joins or leaves a solid, with no barrier, as a bare adatom. On a flat face a lone one usually lies well above the solid, so the last ligand may leave more easily at a real step or island. A metal atom can also do so with one of the face's O, as at a kink, and in a further run with one halogen. Either can give etching, which may or may not be real. Where DFT's layers of a compound film's own elements, or of Al or Zn, gather into islands, atoms also pass straight between those and the solids, which can speed etching as well as growth, though a step's values are a lone adatom's. Other atoms first have to leave theirs.", "simulation": "Our own mean-field rate equations, with 15 sites a nm² and nothing fitted to measurements, ran from the clean face for up to 100 cycles. Residues can go on building up for thousands, so even a growth that isn't marked as still changing may later fall, or stop. By-products never return, one with a metal, Si or B but no C or H leaves no faster than its vapour pressure in that functional allows (where it isn't also a reactant, and the calculated solids and 100 Pa of O2 can make it up; RPBE's is often many powers of ten above the others', and can give false etching), and the face keeps its structure. In a cycle, residues stay on top and block the face, and a solid that their chemical potentials favour is only noted. The precursor was also run by itself, on the steps that all its cycles on this face share, and once more with its metal's carbides, nitrides, oxides and phosphides free to grow and one atomic layer of the film within reach. Any carbon of its own can also become graphite, with no barrier, in a third such run, and in no other. In those three its own O, and its N except on a nitride, are crowded as its other fragments are. No other solid has a surface of its own, so the model can miss the growth of an oxide that ends a real window. The cycles ended sooner only where they repeated exactly, or were very slow to integrate. Any others are marked as still changing if their deposit varied by over 5% plus 0.005 atoms a nm² in the last 30, unless they swing. A swing's mean can depend on the time steps. Si or B that nothing takes up stays adsorbed, so its dose limits itself by assumption. Bare foreign adatoms that are under 1e-20 a site name no solid, unless the face also holds islands of them, or bare carbon chains.", "crowding": "A fragment's binding weakens as in DFT's layers of it, or of one with the same two or more atoms other than H, and steeply beyond the densest, which a small cell can make too sharp for a large ligand. Any other, and NH3, is raised by the layer's spreading pressure times its van der Waals footprint, and if it's volatile by at most its binding. Any attraction in DFT's layers is left out, unless single atoms gather into islands. A gas with a calculated vapour pressure counts as volatile above 1e-4 Pa, a sharp switch that can itself start or stop the growth. Only this cycle's own layers lend their curves, so another cycle on this face may crowd the same fragment differently. A molecule that may lie on top of the layer takes almost no room, so one that evaporates slowly can pile up past a layer. A metal complex's saddle is raised as its reactants are, and any other by the mean of its two sides. There are no hydrogen bonds between unlike species, so NH3 and H2O are hindered too much. In 5678 of our rev-vdW-DF2 calculations of a fragment or a saddle in a layer of another, made after this rule was chosen, the mean rise was 0.52 eV, and 0.80 eV by this rule, whose mean error was 0.50 eV (77% of the rises' mean size). 40% of those layers were of O, CO, Cl or F, and 75% on pure metals. A full layer can jam, since a step's products need their whole size in it, which can give a false lack of growth. Growth can be very sensitive to those sizes: making one residue 7% smaller cut one cycle's a hundredfold, and giving fragments that differ only in H their own sizes, in place of one, moved some onsets by over 200 K, in several functionals alike. The model also assumes that H crowds only H, that bare metal atoms crowd only each other, that a co-reactant's own O, N, halogen, Si, B, Al or Zn species crowd only each other (but for O beside a halide or oxide precursor), and that all the rest crowd each other. In DFT's layers those groups do crowd each other. The assumption stands in for a real layer's defects and for reactions on top of it, so the groups' amounts can add up to more than a real face holds. One further run has a single group. B with one or two H or halogens and no layer of its own is assumed to be crowded as B is, since by its footprint a full layer of B could never leave."}, "checks_against_measurements": ["This model missed our pass mark against published processes (70% of each outcome right, and temperatures within 50 K, better than guessing their median and 75% in order). So did an earlier version, whose cases guided its changes. It ran at its own doses, on flat faces, and is fitted to no case, but wasn't built blind to any. Growth counted, self-limited or not, at any temperature that the paper tried, unless one foreign solid stayed favoured. The figures are rev-vdW-DF2's. Its new cases are too few for a pass. Of 6 processes that grew the metal, it grew it in 3, but all of those are just old cases with one more dose. In 6 that grew an oxide or a nitride, it grew no metal, but nothing else either. For 7 precursors, its temperatures of decomposition were a mean 219 K from the published ones (42% of the absolute temperature; +162 K with its sign), or 120 K (23%; +40 K) if their carbon can become graphite, against 85 K for guessing their median. Many of the published ones are only upper bounds, and one is disputed. On the old cases, which are no test of the changes, it grew the metal in 19 of the 24 that did (RPBE in 4, and rev-vdW-DF2 in 2 if every adsorbate crowds every other), and wrongly in 3 of the 11 that didn't. It was off by 78 K (16%; +58 K) in 18 lowest reported temperatures of growth, against 47 K for guessing, and by 267 K (50%; +255 K) in 8 of decomposition, or 126 K (24%; +37 K) with graphite, against 86 K. Temperatures outside 50 to 650 °C count as those ends, and without graphite 9 of the 15 precursors didn't decompose below 650 °C. Most of the processes that grew the metal burn the ligands of Ru, Rh or Ir, and none confirms the model's growth from a chloride, or of a silicide or an aluminide.", "The model also missed our pass mark on published processes for Co, Cu, Ni, Pt, W and four nitrides, with no silicide or aluminide among them. They were listed beforehand, but the model was then changed after runs on closely related cycles, and a few weren't calculated. In rev-vdW-DF2 it grew the metal in 13 of 15 that did (7 if every adsorbate crowds every other, and 4 in RPBE), though two of those were only a Cu precursor's own decomposition. The count stayed at 13 until more of nitrogen's steps were added, which made it 14, but that came after these results had been seen, so the gain is no test. It grew the metal in just 2 of 12 more that had been set aside as poorer tests. It grew a conducting nitride in 2 of 10 that did, and only from 450 °C. Of 28 that gave an oxide, another nitride or nothing, it wrongly grew the conductor in 11 (4 with that crowding), and nothing in 14. With O₂ or O₃ as the only co-reactant, all 12 processes of Co, Cu, Ni and W really gave oxides, but it gave the metal in 7. It was off by a mean 122 K (23% of the absolute temperature; +89 K with its sign) in 11 lowest reported temperatures of growth, most of all on the nitrides, against 79 K for guessing their median. In 11 temperatures of decomposition, many only bounds and none on Cu or Ni, it was off by 264 K (51%; +264 K), or 135 K (26%; +84 K) with graphite, against 66 K. Those figures count as 650 °C the 2 that didn't grow below that, and the 7 that didn't decompose (1 with graphite).", "Against the tabulated enthalpies of 26 whole reactions of 12 precursors (halides, carbonyls and RuO₄), for each molecule of precursor, the mean absolute error was 1.57 eV (47% of the mean size) in rev-vdW-DF2, 1.59 (47%) in r²SCAN+rVV10, 1.94 (57%) in optB88-vdW and 1.76 (52%) in RPBE. Every one was too far uphill in every method, so the methods' spread doesn't show this error. VASP repeated three of them in all but RPBE, and was a further 0.05 to 0.36 eV uphill (2% to 13% of the error). In rev-vdW-DF2, 93 differences between them of over 0.3 eV (5.1 on average) were 15% off, and 95% had the right sign. So rev-vdW-DF2 missed our pass mark (0.5 eV and 15%). For 3 that burn two precursors' ligands, the mean absolute error was 5.53 eV (8.9% of the mean size) in rev-vdW-DF2, 4.46 (7.1%) in r²SCAN+rVV10, 5.67 (9.1%) in optB88-vdW and 4.88 (7.8%) in RPBE. So rev-vdW-DF2 missed our pass mark (the same).", "Against 15 barriers of small molecules on Ru, Rh, Ir and NiAl, derived from measurements (three are those of functionals that match molecular beams, one of them RPBE), the mean absolute error was 0.41 eV (46% of the mean size) in rev-vdW-DF2, 0.50 (55%) in r²SCAN+rVV10, 0.35 (39%) in optB88-vdW and 0.16 (18%) in RPBE. On average rev-vdW-DF2 put the 7 from the gas 0.56 eV (77%) too low, the 5 splittings on the surface 0.29 eV (31%) too low and the 3 recombinations 0.28 eV (22%) too high. In rev-vdW-DF2, 29 differences between them of over 0.2 eV (0.87 on average) were 58% off, and 86% had the right sign. So rev-vdW-DF2 missed our pass mark (0.2 eV and 25%, with differences under 50% off and 85% right in sign). RPBE met it. Trends between faces are barely tested. No measured case had a halogen, a precursor or a large ligand, or was on Mo or a silicide.", "Against 9 binding energies of H, O and small molecules on Ru, Rh and Ir, derived from measurements, the mean absolute error was 0.33 eV (29% of the mean size) in rev-vdW-DF2, 0.49 (43%) in r²SCAN+rVV10, 0.33 (29%) in optB88-vdW and 0.29 (25%) in RPBE. In rev-vdW-DF2, all of them were too strong. RPBE's error is mostly that of NH₃ and two alkanes, which it binds too weakly or not at all. In rev-vdW-DF2, 7 differences between them of over 0.2 eV (0.61 on average) were 25% off, and 100% had the right sign. So rev-vdW-DF2 missed our pass mark (0.2 eV and 25%, with differences under 50% off and 85% right in sign). Trends between faces are barely tested. No measured case had a halogen, a precursor or a large ligand, or was on Mo or a compound."], "this_network": {"fragments": 18, "steps": {"with a saddle": 17, "with no saddle on their lowest proposed path": 1, "with an estimated top": 1, "dropped, since a fragment of theirs falls apart by itself": 2, "left out for want of a value": 2}, "layers": 4, "left_out": ["BH3* + Cl* → BH2* + HCl*", "BCl* + H* → HCl* + B*"]}, "how_steps_are_given": "Each functional's list is the reaction energy and the barrier (electronic, in eV), and log10 of the rate constant per second at 200, 300 and 400 °C. All are for the bare face, and count from reactants that lie apart, so crowding changes them. A rate is the constant times each reactant's coverage, and a landing's is for one site at its dose's pressure. The bonds and the prefactor are rev-vdW-DF2's, and the prefactor goes with the electronic barrier at 300 °C. The lists of fastest steps rank only scissions, chosen transfers and desorption, and not additions or most other reverse steps, which may be faster.", "cycle": {"simulation": "rev-vdW-DF2's at 50 °C", "outcome": "self-limited growth, with solid CoB favoured", "its last cycle's balance for each Co atom, to two figures, without traces but with side reactions, which an endless supply of gas can make huge": "0.5 [CoCl2]2(g) + 0.33 B2H6(g) → Co(s) + 0.67 BCl3(g) + H2(g)", "route": "One closed route along that cycle's net flows, for one unit of Co. Others run beside it, so its net reaction needn't be the balance.", "net": {"reaction": "1/2 [CoCl2]2(g) + 1/3 B2H6(g) → Co(s) + 2/3 BCl3(g) + H2(g)", "electronic energy, and free energy at 200, 300 and 400 °C with each gas at 1 bar, in eV": {"rev-vdW-DF2": [-1.65, -2.05, -2.1, -2.16], "r²SCAN+rVV10": [-1.09, -1.48, -1.54, -1.6], "optB88-vdW": [-1.51, -1.91, -1.97, -2.03], "RPBE": [-1.18, -1.58, -1.64, -1.7]}, "agreement": "The functionals agree on the sign at 300 °C, where they differ by up to 0.56 eV, or 31% of its mean size.", "by_other_methods": {"about": "Enthalpy at 298 K, partly from measurement. The gases and the solid's free atoms are in each method, in Gaussians, with rev-vdW-DF2's vibrations. The atoms condense by their elements' measured enthalpies of sublimation (CRC Handbook, 2000), and a compound forms from its elements in rev-vdW-DF2. It has no spin–orbit coupling, whose lowering of a heavy atom would put deposition further downhill. No rate or simulation uses it. Against the tabulated enthalpies of 12 reductions of gaseous halides and oxides by H₂, the mean absolute error was 0.46 eV (20% of the mean size) in ωB97M-V, 0.55 (23%) in ωB97M(2) and 0.35 (15%) in CCSD(T). So ωB97M-V missed our pass mark (0.5 eV and 15%). On the 26 reactions by which the slabs' methods were checked, the mean absolute error was 0.72 eV (21% of the mean size) in ωB97M-V, 0.85 (25%) in ωB97M(2) and 0.32 (9.4%) in CCSD(T). On the 3 that burn ligands, the mean absolute error was 1.68 eV (2.7% of the mean size) in ωB97M-V, 1.68 (2.7%) in ωB97M(2) and 0.32 (2.1%) in CCSD(T) (on the 1 that gave a value). No scored case had Rh or Ir. The double hybrid ωB97M(2) can break down on Ni and Co complexes: it gives 4.0 eV for Ni(CO)4 → Ni + 4 CO, over twice CCSD(T)'s 1.9. No scored case had Co.", "enthalpy_at_25_°C_eV": {"ωB97M-V": -1.23, "ωB97M(2)": -1.1}}}, "doses": [{"dose": "CoCl2", "sum": "1/2 [CoCl2]2(g) + 2/3 B* → Co(s) + 2/3 BCl3(g)", "steps": [{"step": "[CoCl2]2(g) → 2 CoCl2*", "times": "1/2", "rev-vdW-DF2": [-5.22, 0.0, 3.7, 3.6, 3.3], "r²SCAN+rVV10": [-4.8, 0.0, 3.7, 3.5, 2.7], "optB88-vdW": [-5.14, 0.0, 3.7, 3.6, 3.1], "RPBE": [-2.94, 0.0, 3.1, 1.4, 0.1]}, {"step": "CoCl2* → CoCl* + Cl*, with no saddle by assumption", "note": "Many starts of CoCl2* fell apart as they relaxed on the learned potential PET-MAD, so the simulation lets it split and rejoin with no saddle, beside any path that has one. DFT didn't test that.", "reaction_energy_eV": {"rev-vdW-DF2": 0.04, "r²SCAN+rVV10": -0.18, "optB88-vdW": 0.05, "RPBE": -0.19}}, {"step": "CoCl* → Co* + Cl*", "rev-vdW-DF2": [-0.14, 0.14, 10.5, 10.8, 11.0], "r²SCAN+rVV10": [-0.17, 0.06, 11.4, 11.5, 11.6], "optB88-vdW": [-0.09, 0.18, 10.1, 10.4, 10.6], "RPBE": [0.21, 0.5, 6.7, 7.6, 8.3], "bonds_at_the_saddle": "Co–Cl 3.10 Å", "log10_prefactor": 12.0}, {"step": "Cl* + B* → BCl*", "times": "2/3", "rev-vdW-DF2": [-0.21, 0.75, 5.0, 6.4, 7.4], "r²SCAN+rVV10": [-0.17, 0.77, 4.8, 6.3, 7.3], "optB88-vdW": [-0.25, 0.76, 5.0, 6.4, 7.3], "RPBE": [-0.59, 0.7, 5.5, 6.8, 7.7], "bonds_at_the_saddle": "B–Cl 2.23 Å", "log10_prefactor": 13.0}, {"step": "BCl* + Cl* → BCl2*", "times": "2/3", "rev-vdW-DF2": [0.94, 0.96, 2.2, 4.0, 5.3], "r²SCAN+rVV10": [0.95, 0.95, 2.5, 4.2, 5.4], "optB88-vdW": [0.95, 0.98, 2.1, 3.9, 5.2], "RPBE": [0.99, 1.02, 1.6, 3.5, 4.9], "bonds_at_the_saddle": "Cl–B 1.91 Å", "log10_prefactor": 12.5}, {"step": "BCl2* + Cl* → BCl3*", "times": "2/3", "rev-vdW-DF2": [0.55, 0.6, 6.0, 7.1, 7.9], "r²SCAN+rVV10": [0.62, 0.65, 5.5, 6.7, 7.5], "optB88-vdW": [0.55, 0.61, 6.0, 7.1, 7.9], "RPBE": [0.53, 0.61, 5.9, 7.1, 7.9], "bonds_at_the_saddle": "Cl–B 2.10 Å", "log10_prefactor": 12.4}, {"step": "BCl3* → BCl3(g)", "times": "2/3", "rev-vdW-DF2": [1.29, 1.29, 2.9, 5.1, 6.6], "r²SCAN+rVV10": [1.51, 1.51, 0.6, 3.2, 5.1], "optB88-vdW": [1.23, 1.23, 3.6, 5.7, 7.1], "RPBE": [-0.05, 0.0, 13.0, 13.1, 13.1], "log10_prefactor": 16.5}, {"step": "Co* → Co(s)", "reaction_energy_eV": {"rev-vdW-DF2": -1.03, "r²SCAN+rVV10": -0.95, "optB88-vdW": -0.98, "RPBE": -0.94}}]}, {"dose": "B2H6", "sum": "1/3 B2H6(g) → H2(g) + 2/3 B*", "steps": [{"step": "B2H6(g) → 2 BH3*", "times": "1/3", "rev-vdW-DF2": [-2.62, 0.0, 5.2, 5.1, 5.1], "r²SCAN+rVV10": [-2.73, 0.0, 5.2, 5.1, 5.1], "optB88-vdW": [-2.36, 0.0, 5.2, 5.1, 5.1], "RPBE": [-1.37, 0.0, 5.2, 5.1, 5.1]}, {"step": "BH3* → BH2* + H*", "times": "2/3", "rev-vdW-DF2": [0.05, 0.33, 10.7, 11.3, 11.7], "r²SCAN+rVV10": [0.15, 0.33, 10.7, 11.3, 11.7], "optB88-vdW": [0.06, 0.34, 10.6, 11.1, 11.5], "RPBE": [0.02, 0.28, 11.3, 11.7, 12.1], "bonds_at_the_saddle": "B–H 1.72 Å", "log10_prefactor": 14.2}, {"step": "BH2* → BH* + H*", "times": "2/3", "rev-vdW-DF2": [-0.08, 0.15, 12.3, 12.6, 12.7], "r²SCAN+rVV10": [-0.01, 0.21, 11.7, 12.0, 12.3], "optB88-vdW": [-0.07, 0.17, 12.2, 12.4, 12.6], "RPBE": [-0.03, 0.18, 12.0, 12.3, 12.5], "bonds_at_the_saddle": "B–H 1.88 Å", "log10_prefactor": 13.9}, {"step": "BH* → B* + H*", "times": "2/3", "rev-vdW-DF2": [0.25, 0.66, 6.7, 7.8, 8.6], "r²SCAN+rVV10": [0.33, 0.79, 5.3, 6.7, 7.7], "optB88-vdW": [0.33, 0.74, 5.8, 7.1, 8.0], "RPBE": [0.43, 0.84, 4.8, 6.3, 7.3], "bonds_at_the_saddle": "B–H 1.92 Å", "log10_prefactor": 13.6}, {"step": "2 H* → H2*, with no saddle by assumption", "note": "Many starts of H2* fell apart as they relaxed on the learned potential PET-MAD, so the simulation lets it split and rejoin with no saddle, beside any path that has one. DFT didn't test that.", "reaction_energy_eV": {"rev-vdW-DF2": 0.81, "r²SCAN+rVV10": 0.94, "optB88-vdW": 0.78, "RPBE": 0.78}}, {"step": "H2* → H2(g)", "rev-vdW-DF2": [0.29, 0.29, 11.6, 12.0, 12.3], "r²SCAN+rVV10": [0.34, 0.34, 11.0, 11.6, 11.9], "optB88-vdW": [0.22, 0.22, 12.4, 12.7, 12.9], "RPBE": [0.02, 0.02, 13.0, 13.1, 13.1], "log10_prefactor": 14.6}]}]}, "competing_reactions": {"fastest_steps_of_each_reactant_and_ligand": {"CoCl2*": [{"step": "CoCl2* → CoCl* + Cl*, with no saddle by assumption", "values": "as above"}, {"step": "CoCl2* → CoCl* + Cl*", "rev-vdW-DF2": [0.04, 0.23, 10.1, 10.5, 10.9], "r²SCAN+rVV10": [-0.18, 0.1, 11.5, 11.7, 11.8], "optB88-vdW": [0.05, 0.25, 9.9, 10.4, 10.7], "RPBE": [-0.19, 0.29, 9.6, 10.1, 10.5], "bonds_at_the_saddle": "Co–Cl 2.83 Å", "log10_prefactor": 12.6}, {"step": "CoCl2* + B* → CoCl* + BCl*", "note": "Its top is the highest of several saddles.", "rev-vdW-DF2": [-0.17, 8.2, 8.9, 9.4], "r²SCAN+rVV10": [-0.35, 0.34, 8.8, 9.5, 9.9], "optB88-vdW": [-0.21, 0.42, 8.0, 8.8, 9.4], "RPBE": [-0.78, 0.39, 8.3, 9.0, 9.5], "bonds_at_the_saddle": "Co–Cl 2.17 Å, Cl–B 2.54 Å", "log10_prefactor": 12.5}, {"step": "CoCl2* → CoCl2(g)", "rev-vdW-DF2": [3.39, 3.39, -18.4, -12.3, -8.0], "r²SCAN+rVV10": [3.11, 3.11, -15.4, -9.8, -5.9], "optB88-vdW": [3.31, 3.31, -17.6, -11.6, -7.4], "RPBE": [1.99, 1.99, -3.5, 0.0, 2.5], "log10_prefactor": 17.5}], "BH3*": [{"step": "BH3* → BH2* + H*", "values": "as above"}, {"step": "BH3* → BH3(g)", "rev-vdW-DF2": [2.33, 2.33, -8.0, -3.7, -0.7], "r²SCAN+rVV10": [2.44, 2.44, -9.1, -4.6, -1.5], "optB88-vdW": [2.15, 2.15, -6.0, -2.0, 0.7], "RPBE": [1.66, 1.66, -0.7, 2.3, 4.4], "log10_prefactor": 16.9}]}, "the_precursor_alone": {"about": "One dose and purge of the precursor on the clean face at 400 °C, in rev-vdW-DF2's simulation.", "gases_given_off_less_taken_up_per_nm2": {"CoCl2(g)": -11, "Cl2(g)": 9.1, "[CoCl2]2(g)": -1.3}, "left_on_each_nm2": {"Cl*": 8.2}, "doubt": "For its gases to leave at 400 °C, the model's crowding has to weaken their binding: Cl2's by at least 2.4 eV. On a real face they may stay, or react in another way.", "one_of_its_routes": "CoCl2(g) → Co(s) + Cl2(g)", "steps": [{"step": "CoCl2(g) → CoCl2*", "rev-vdW-DF2": [-3.39, 0.0, 1.3, 2.7, 3.5], "r²SCAN+rVV10": [-3.11, 0.0, 2.1, 3.2, 3.7], "optB88-vdW": [-3.31, 0.0, 1.7, 3.0, 3.6], "RPBE": [-1.99, 0.0, 3.7, 3.8, 3.8]}, {"step": "CoCl2* → CoCl* + Cl*, with no saddle by assumption", "values": "as above"}, {"step": "CoCl* → Co* + Cl*", "values": "as above"}, {"step": "2 Cl* → Cl2(g)", "note": "No minimum was found for Cl2*, whose pieces stand for it.", "rev-vdW-DF2": [4.75, 4.75, -34.1, -25.4, -19.3], "r²SCAN+rVV10": [5.43, 5.43, -41.4, -31.4, -24.5], "optB88-vdW": [4.73, 4.73, -33.9, -25.2, -19.2], "RPBE": [3.79, 3.79, -23.9, -17.0, -12.2], "log10_prefactor": 16.3}, {"step": "Co* → Co(s)", "values": "as above"}]}, "by_thermodynamics": {"about": "Each reactant's most favourable overall reaction by itself or with the film, whatever its rate, among the calculated solids and this network's gases, by rev-vdW-DF2's free energy at 300 °C.", "CoCl2": {"reaction": "[CoCl2]2(g) → 2 CoCl2(s)", "electronic energy, and free energy at 200, 300 and 400 °C with each gas at 1 bar, in eV": {"rev-vdW-DF2": [-2.24, -1.0, -0.76, -0.52], "r²SCAN+rVV10": [-3.19, -1.95, -1.71, -1.47], "optB88-vdW": [-2.57, -1.34, -1.09, -0.85], "RPBE": [-0.48, 0.75, 1.0, 1.24]}, "agreement": "The functionals disagree on the sign at 300 °C, where they differ by up to 2.71 eV, or 238% of its mean size."}, "B2H6": {"reaction": "2 Co(s) + B2H6(g) → 2 CoB(s) + 3 H2(g)", "electronic energy, and free energy at 200, 300 and 400 °C with each gas at 1 bar, in eV": {"rev-vdW-DF2": [-1.73, -3.04, -3.24, -3.45], "r²SCAN+rVV10": [-1.18, -2.49, -2.69, -2.9], "optB88-vdW": [-1.36, -2.67, -2.87, -3.08], "RPBE": [-1.19, -2.5, -2.7, -2.91]}, "agreement": "The functionals agree on the sign at 300 °C, where they differ by up to 0.55 eV, or 19% of its mean size."}}, "decomposition_in_the_gas": {"method": "Single points in Gaussian bases in our DFT code, on PBE0-D3(BJ) structures, for the single steps that a search with the learned potential OrbMol-v2 found likeliest. Saddles have transition-state theory's rates, and bonds that break without one a ceiling, from rejoining at every collision. The rates are for 10 Pa of the vapour in 100 Pa of N2, and are forward ones alone, so less is lost where the products rejoin. Surfaces, chains and routes of several steps aren't counted, and can be far faster. Against 5 measured rates of silanes' and aluminium alkyls' eliminations at high pressure, the rates were off by a mean factor of 18.1 in ωB97M-V, 19.8 in PBE0-D3(BJ) and 86.0 in r²SCAN-D4. As free-energy barriers, in ωB97M-V, 8 differences between them of over 0.2 eV (0.68 on average) were 29% off, and 100% had the right sign. So ωB97M-V missed our pass mark (tenfold, with differences under 50% off and 85% right in sign). No transition metal's rate was checked, nor the slowing at low pressure. These rates aren't in the simulation.", "CoCl2": {"fastest_at_400_°C": "CoCl2 → CoCl + Cl", "doubts": ["The splitting of Co2Cl4 isn't counted as decomposition. In ωB97M-V, under 0.1% of the formula units in 10 Pa are single CoCl2 at 100 °C, and 99.2% at 400 °C. The total lacks their reactions with each other, and the oligomers' own channels."], "log10 of a ceiling on the calculated channels' forward rate per second at 200, 300 and 400 °C": {"ωB97M-V": [-34.8, -26.1, -20.5], "PBE0-D3(BJ)": [-35.9, -26.8, -21.1], "r²SCAN-D4": [-36.8, -27.6, -21.7], "ωB97M(2)": [-34.3, -25.6, -20.1], "CCSD(T)": [-36.7, -27.6, -21.9]}}, "B2H6": {"fastest_at_400_°C": "BH3 → BH + H2", "doubts": ["These are the rates of the route through single BH3 alone, and neither the vapour's rate nor a ceiling on it: at 300 °C it's mostly oligomers, which may decompose far faster by themselves.", "The splitting of B2H6 isn't counted as decomposition. In ωB97M-V, under 0.1% of the formula units in 10 Pa are single BH3 at 100 °C, and 12.3% at 400 °C. The total lacks their reactions with each other, and the oligomers' own channels."], "log10 of the calculated channels' forward rate per second at 200, 300 and 400 °C": {"ωB97M-V": [-31.9, -23.5, -17.6], "PBE0-D3(BJ)": [-34.6, -25.7, -19.4], "r²SCAN-D4": [-33.9, -25.1, -19.0], "ωB97M(2)": [-32.9, -24.3, -18.2], "CCSD(T)": [-30.6, -22.4, -16.6]}}}}, "simulated_growth": {"about": "Simulated every 25 °C. Growth is the metal's atoms a nm² in the last cycle, and counts from 0.15. It's unlimited, as in chemical vapour deposition, if it's over 30 or if a dose of the precursor by itself still deposits over a quarter as much after 200 to 1,900 s of it, on the shared steps, which lack any traps or routes that this cycle's add. That deposit may then still be changing, by tenfold or more. What one reactant deposits otherwise is named at about that share, and etching is a net loss of the metal. Such rates assume an endless supply of gas. Self-limited growth needn't be saturated, since the cycle may clear the residues that stop a reactant by itself. A window is where growth is self-limited, the metal's share of the deposit is within 9 at.% of the film's, the precursor doesn't go on depositing with its residues, and no foreign solid is named. One is named only if it's favoured at the end of every dose (in unlimited growth, of the precursor's), among the elements and the incomplete set of compounds, nearly all binary, that were calculated. The face also has to hold over one atom a nm² of each of its foreign elements, even if only in whole ligands, so a solid may be favoured within a window too. Of several, the one that gains most for each of its atoms is named, though another may be more stable. All four functionals put every checked deposition from a halide, a carbonyl or RuO4 too far uphill, by about half of its enthalpy's mean size, so a lack of growth, or etching, may be false even where they agree.", "doubt": "For this halide the functionals may err downhill. rev-vdW-DF2's enthalpy of 1/2 [CoCl2]2(g) → Co(s) + Cl2(g) at 25 °C is 0.99 eV, 40% under ωB97M-V's 1.66 (which uses the metal's measured sublimation), and optB88-vdW's is near it. So their growth, above all by the precursor alone, may be false or begin too cold. In rev-vdW-DF2 CoCl2's dose is over 10,000 times its vapour pressure at 50 to 225 °C, so it would probably just condense there. The model doesn't let it, so any growth there may be false. At 75 to 325 °C in rev-vdW-DF2; 200 to 400 °C in r²SCAN+rVV10; 75 to 375 °C in optB88-vdW; 200 to 400 °C in RPBE growth counts as unlimited only because it's over 30 atoms a nm². It may be saturated, since one layer of Si or B can reduce about 40. Near or below the simulated amounts of B*, DFT's layers rebuild the face or react, so their saturation is unsure, and a real face may go on reacting.", "rev-vdW-DF2": {"°C": [100, 150, 200, 250, 300, 350, 400], "Co in a cycle": [36, 36, 37, 39, 40, 42, 50], "Co from the precursor alone": [0, 0, 0, 0.024, 0.23, 1.8, 9.1]}, "r²SCAN+rVV10": {"outcomes": {"50 to 175 °C": "self-limited growth, with solid CoB favoured", "200 to 275 °C": "unlimited growth, with solid CoCl2 favoured", "300 to 650 °C": "unlimited growth"}, "°C": [100, 150, 200, 250, 300, 350, 400], "Co in a cycle": [4.0, 9.9, 37, 38, 39, 39, 40], "Co from the precursor alone": [0, 0, 0, 0, 0, 0, 0]}, "optB88-vdW": {"outcomes": {"50 °C": "self-limited growth, with solid CoB favoured", "75 to 275 °C": "unlimited growth, with solid CoCl2 favoured", "300 to 650 °C": "unlimited growth"}, "°C": [100, 150, 200, 250, 300, 350, 400], "Co in a cycle": [36, 36, 37, 39, 40, 41, 42], "Co from the precursor alone": [0, 0, 0, 0.0066, 0.057, 0.33, 1.0]}, "RPBE": {"outcomes": {"50 to 175 °C": "self-limited growth, with solid CoB favoured", "200 to 650 °C": "unlimited growth"}, "°C": [100, 150, 200, 250, 300, 350, 400], "Co in a cycle": [7.2, 15, 36, 39, 39, 39, 39], "Co from the precursor alone": [0, 0, 0, 0, 0, 0, 0]}, "rev-vdW-DF2, if every adsorbate crowds every other": {"50 to 125 °C": "no growth of Co, with solid CoB favoured", "150 °C": "no growth of Co, with solid B favoured", "175 to 300 °C": "no growth of Co, with solid CoB favoured", "325 to 650 °C": "no growth of Co, with solid B favoured"}, "rev-vdW-DF2, if a metal atom can join or leave the film with one halogen, as at a kink": {"50 °C": "unlimited growth, with solid CoB favoured", "75 °C": "unlimited growth", "100 to 275 °C": "unlimited growth, with solid CoCl2 favoured", "300 to 650 °C": "unlimited growth"}}, "one_simulated_cycle": {"about": "Cycle 12 of rev-vdW-DF2's simulation at 50 °C, on each nm². Only the largest amounts are given.", "doses": [{"dose": "CoCl2", "gases_given_off_less_taken_up": {"BCl3(g)": 16, "[CoCl2]2(g)": -12, "H2(g)": 0.27}, "left_after_its_purge": {"Cl*": 8.3, "B*": 5.0, "BCl3*": 2.3, "H*": 2.0}}, {"dose": "B2H6", "gases_given_off_less_taken_up": {"H2(g)": 24, "B2H6(g)": -8.2, "BH3(g)": -0.026}, "left_after_its_purge": {"B*": 15, "BCl*": 9.1, "Cl*": 6.2, "H*": 2.6}}]}, "simulated_window_up_to_400_°C": {"rev-vdW-DF2": "none", "r²SCAN+rVV10": "none", "optB88-vdW": "none", "RPBE": "none", "agreement": "No functional has one.", "rev-vdW-DF2, if every adsorbate crowds every other": "none", "rev-vdW-DF2, if the steps whose tops weren't found have no barrier": "none", "rev-vdW-DF2, if a metal atom can join or leave the film with one halogen, as at a kink": "none", "self-limited growth, without the window's other conditions": {"rev-vdW-DF2": "50 °C", "r²SCAN+rVV10": "50 to 175 °C", "optB88-vdW": "50 °C", "RPBE": "50 to 175 °C"}}}